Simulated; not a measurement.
{"step": "Si• + H₂O → Si–OH + H", "site": "a dangling bond on Si, backed by two Ge and one Si", "place": "0.6 Å into the Si₀.₇₅Ge₀.₂₅ from interface 4, the lower (001) face of Si₀.₇₅Ge₀.₂₅ under SiO₂", "stack": "HfO₂/SiO₂ on Si₀.₇₅Ge₀.₂₅(001)", "series": ["a molecule that passivates one dangling bond and frees an H atom (at H116, a dangling bond on Si, backed by two Ge and one Si) in a stack of HfO₂/SiO₂ on Si₀.₇₅Ge₀.₂₅(001), by the molecule", "the step X• + H₂O → X–OH + H (X is the site's own atom), at the dangling bonds in a stack of HfO₂/SiO₂ on Si₀.₇₅Ge₀.₂₅(001)", "X• + H₂O → X–OH + H (X is the site's own atom), at the dangling bond that H116 leaves in a stack of HfO₂/SiO₂ on Si(001), and in stacks of the same bonding, by the channel's share of Ge"], "model": "The clean cell has 289 atoms and is 10.9 × 10.9 Å in the plane. It repeats 16 Å of Si₀.₇₅Ge₀.₂₅, 6 Å of amorphous SiO₂, 10 Å of amorphous HfO₂ and 6 Å of amorphous SiO₂, with no vacuum. The cell is a periodic stack of 16 Å of Si₀.₇₅Ge₀.₂₅(001), at Si's r²SCAN lattice in the plane, and 10 Å of amorphous HfO₂, of about 9.5 g/cm³, with 6 Å of amorphous SiO₂ between them on each side. The alloy is ordered, and its outermost plane on each face is all Si. The channel's two faces have 24 Si–O and 4 Si–H bonds, and 2 Si–Si between their own atoms. The film has just enough oxygen to close every shell. The learned potentials NEP89 and PET-MAD melted the film and cooled it over about 160 ps, with restraints that kept the faces' chosen bonds, the layers and a small dipole, and kept it from crystallising. It was chosen from several such quenches for a clean gap and a weak field in the channel, in r²SCAN, as HfO₂/SiO₂ on Si(001), whose elements were then changed. r²SCAN made and undid 12 defects in it, to let it settle, and relaxed its atoms and its period. A real interface has many local structures, and this is only one model.", "method": "Plane-wave PAW DFT in our DFT code, with waves that fade out about a cutoff of 510 eV and end at 561, the one k-point (¼, ¼, ¼) and 0.01 eV of Gaussian smearing. A model of springs sketched routes for this step, with its possible partners and the sides from which they meet. A learned potential followed those, and proposed 4 routes. The meta-GGA r²SCAN took a single point at each one's top, and relaxed the ends of each, with all atoms free in a fixed lattice. It ran a climbing-image nudged elastic band of five inner images on 2 of them, and the one with about the lowest top is given, with a preference for the named bonds and for low ends. That path dipped under an end, so it was run again from the dip. The screened hybrid HSE06 then relaxed that route's ends and band again. The values in the double range-separated hybrid HISS and the long-range corrected hybrid LC-ωPBE are single points on HSE06's structures. The values in r²SCAN+rVV10 and the GGA RPBE are single points on r²SCAN's structures. The periodic images of each stage's fitted dipole are removed by this study's own model of layered dielectrics. Every functional's start, top and end were solved with a search for lower electronic states. This is one step at one site of one model, and another mechanism can be lower. The energies have no vibrations, tunnelling or temperature.", "known_errors": "Against 10 measured activation energies of H₂'s reaction with dangling bonds and of the H's loss, with zero-point terms, HSE06 was 0.35 eV off on average (16% of their size). That missed our marks, but beat predicting no change between like cases. The others' mean misses were: HISS 0.36 eV (17%), r²SCAN 0.39 eV (18%). At the Si and Ge of a channel, its barriers counted from H₂ in the gas were on average 0.33 eV too low (21%), and its energies to free an H atom 0.48 eV too high (18%). Some of the measured barriers count from H₂ dissolved in the oxide, which could move that first error by 0.1 eV (6%) either way. Those are all in Si, SiGe, SiC or SiO₂, and no other material's, passivant's or step's energy was checked. In 162 cases drawn at random, a wider search from another seed found a top over 0.1 eV lower in r²SCAN for 11, by up to 1.05 eV (65% of its barrier). In 124 cases, VASP's r²SCAN barrier on the same structures differed by 0.01 eV on average (0.9%). A site alone was relaxed once from the clean stack's structure, with no search for lower forms. ", "notes": ["In HSE06 and r²SCAN the H that is given off ends bonded to Si3, and not as a free atom.", "In HSE06 and r²SCAN an atom over 5 Å away moves by over 0.4 Å between the ends, so the energies may include a change in the stack itself."], "conventions": "The reaction energy is the end's less the start's. Each is this route's own local minimum, with the reactants or the products side by side, and their lowest form can lie well under it. Atoms keep their numbers in the clean stack, but for added ones and the site's own H, which follow those, and z runs across the layers. Each near atom is given in one periodic image, so a bond may cross the cell's edge. An IAO charge is an atom's charge in our DFT code's intrinsic atomic orbitals.", "bonds_in_HSE06": {"broken": ["Si3–Si11", "O290–H292"], "formed": ["Si3–H292", "Si6–O290"]}, "barrier_eV": {"HSE06": 1.25, "HISS": 1.34, "LC-ωPBE": 1.3, "r²SCAN": 1.13, "r²SCAN+rVV10": 1.12, "RPBE": 1.18}, "reverse_barrier_eV": {"HSE06": 1.29, "HISS": 1.49, "LC-ωPBE": 1.48, "r²SCAN": 1.24, "r²SCAN+rVV10": 1.21, "RPBE": 1.05}, "reaction_energy_eV": {"HSE06": -0.04, "HISS": -0.15, "LC-ωPBE": -0.18, "r²SCAN": -0.11, "r²SCAN+rVV10": -0.09, "RPBE": 0.13}, "eV over the neutral dangling bond alone and H₂O in the gas": {"start": {"HSE06": 0.18, "HISS": 0.15, "LC-ωPBE": 0.16, "r²SCAN": -0.04, "r²SCAN+rVV10": -0.26, "RPBE": 0.62}, "top": {"HSE06": 1.43, "HISS": 1.48, "LC-ωPBE": 1.47, "r²SCAN": 1.09, "r²SCAN+rVV10": 0.86, "RPBE": 1.81}, "end": {"HSE06": 0.14, "HISS": -0.01, "LC-ωPBE": -0.01, "r²SCAN": -0.15, "r²SCAN+rVV10": -0.35, "RPBE": 0.75}}, "agreement_of_the_functionals": {"spread_of_the_barrier": "0.22 eV, or 18% of HSE06's barrier", "all_give_the_reaction_energy_one_sign": false}, "paths": {"HSE06": {"distance_along_it_angstrom": [0.0, 0.55, 1.15, 1.72, 2.47, 3.26, 3.99], "uncorrected_energy_eV": [0.0, 0.08, 0.22, 1.25, 0.6, 0.04, -0.05], "lengths_angstrom": {"Si3–Si11": [2.39, 2.39, 2.4, 2.38, 2.5, 2.96, 3.1], "Si3–H292": [2.65, 2.6, 2.6, 2.2, 1.65, 1.5, 1.49], "Si6–O290": [2.29, 2.15, 2.09, 1.74, 1.65, 1.65, 1.65], "O290–H292": [0.97, 0.97, 0.97, 1.36, 2.3, 2.84, 3.08]}}, "r²SCAN": {"distance_along_it_angstrom": [0.0, 0.57, 1.21, 1.72, 2.49, 3.17, 3.92], "uncorrected_energy_eV": [0.0, 0.07, 0.23, 1.13, 0.41, -0.01, -0.12], "lengths_angstrom": {"Si3–Si11": [2.39, 2.39, 2.4, 2.38, 2.53, 2.9, 3.1], "Si3–H292": [2.67, 2.6, 2.57, 2.18, 1.59, 1.5, 1.49], "Si6–O290": [2.27, 2.16, 2.06, 1.75, 1.65, 1.65, 1.65], "O290–H292": [0.98, 0.97, 0.97, 1.36, 2.32, 2.78, 3.05]}}}, "hydrogen's_vibrations_in_r²SCAN": {"moving_atoms_with_all_others_held": ["H292"], "harmonic_modes_per_cm": {"start": [550, 1183, 3427], "top": ["1007i", 611, 848], "end": [668, 759, 2094]}, "zero_point_energy_to_add_eV": {"barrier": {"H": -0.229, "D": -0.162}, "reverse_barrier": {"H": -0.128, "D": -0.09}, "reaction_energy": {"H": -0.102, "D": -0.072}}}, "rates": {"about": "Estimates as (kT/h) exp(−barrier/kT), with any zero-point term above, and with no entropy or tunnelling. They are for atoms that already lie as at that end, so the supply of a reactant isn't in them. A barrier under 0.15 eV has none, nor has a path with no top between its ends, or an end that is held or that lies over a dip. The isotope ratio is from the harmonic partition functions of the modes above. An error of 0.1 eV is a factor of 18 at 125 °C, and of 6 at 400 °C.", "forward at 125 °C": {"log10_per_second": {"HSE06": 0.0, "HISS": -1.1, "LC-ωPBE": -0.6, "r²SCAN": 1.5, "r²SCAN+rVV10": 1.6, "RPBE": 0.9}, "spread_in_decades": 2.7, "rate_over_that_with_D_for_every_moving_H": 6.9}, "forward at 400 °C": {"log10_per_second": {"HSE06": 5.5, "HISS": 4.8, "LC-ωPBE": 5.1, "r²SCAN": 6.4, "r²SCAN+rVV10": 6.5, "RPBE": 6.0}, "spread_in_decades": 1.7, "rate_over_that_with_D_for_every_moving_H": 3.1}, "reverse at 125 °C": {"log10_per_second": {"HSE06": -1.8, "HISS": -4.3, "LC-ωPBE": -4.2, "r²SCAN": -1.2, "r²SCAN+rVV10": -0.8, "RPBE": 1.2}, "spread_in_decades": 5.5, "rate_over_that_with_D_for_every_moving_H": 3.0}, "reverse at 400 °C": {"log10_per_second": {"HSE06": 4.4, "HISS": 2.9, "LC-ωPBE": 3.0, "r²SCAN": 4.8, "r²SCAN+rVV10": 5.0, "RPBE": 6.2}, "spread_in_decades": 3.3, "rate_over_that_with_D_for_every_moving_H": 2.0}}, "electrons_in_HSE06": {"gap of Si₀.₇₅Ge₀.₂₅, eV": 0.91, "start": {"iao_charges": {"O290": -0.73, "H291": 0.39, "H292": 0.39, "Si6": 0.09}, "hirshfeld_spins": {"Si6": 0.47, "Si5": 0.11}, "localised orbitals over the valence edge of Si₀.₇₅Ge₀.₂₅": [{"eV": 0.0, "spin": "up", "filling": 1.0, "largest_shares": {"Si6": 0.38, "Si5": 0.12}}, {"eV": 1.35, "spin": "down", "filling": 0.0, "largest_shares": {"Si6": 0.18, "Si5": 0.07, "Si13": 0.03, "Si21": 0.03}}]}, "top": {"iao_charges": {"O290": -0.7, "H291": 0.4, "H292": 0.1, "Si6": 0.45}, "hirshfeld_spins": {"H292": 0.28, "Si3": 0.14, "O290": 0.13, "Si11": 0.07}, "localised orbitals over the valence edge of Si₀.₇₅Ge₀.₂₅": [{"eV": 0.01, "spin": "up", "filling": 1.0, "largest_shares": {"H292": 0.3, "O290": 0.1, "Si11": 0.08, "Si3": 0.07}}]}, "end": {"iao_charges": {"O290": -0.82, "H291": 0.39, "H292": -0.15, "Si6": 0.57}, "hirshfeld_spins": {"Si11": 0.44, "Si3": 0.07}, "localised orbitals over the valence edge of Si₀.₇₅Ge₀.₂₅": [{"eV": 0.13, "spin": "up", "filling": 1.0, "largest_shares": {"Si11": 0.33, "H292": 0.07}}]}}, "ends_in_HSE06": {"start": [{"atom": "O290", "bonds_angstrom": {"H291": 0.966, "H292": 0.972}, "bond_angles_degrees": [104.5]}, {"atom": "H291", "bonds_angstrom": {"O290": 0.966}}, {"atom": "H292", "bonds_angstrom": {"O290": 0.972}}, {"atom": "Si6", "bonds_angstrom": {"Ge16": 2.358, "Ge9": 2.358, "Si5": 2.394}, "bond_angles_degrees": [103.7, 105.1, 108.3]}], "end": [{"atom": "O290", "bonds_angstrom": {"H291": 0.961, "Si6": 1.649}, "bond_angles_degrees": [119.1]}, {"atom": "H291", "bonds_angstrom": {"O290": 0.961}}, {"atom": "H292", "bonds_angstrom": {"Si3": 1.486}}, {"atom": "Si6", "bonds_angstrom": {"O290": 1.649, "Ge9": 2.34, "Ge16": 2.355, "Si5": 2.451}, "bond_angles_degrees": [100.5, 103.3, 107.6, 108.6, 111.1, 124.3]}]}, "near_atoms_in_HSE06_angstrom": {"start": {"H292": [0.27, -0.26, -0.84], "O290": [-0.68, -0.35, -0.64], "H291": [-1.13, 0.04, -1.4], "Si3": [1.84, 1.62, 0.17], "O113": [1.65, 0.81, -1.26], "Si6": [-1.99, -1.96, 0.33], "Si11": [0.05, 2.63, 1.37], "O180": [-0.28, 1.88, -2.44], "Si12": [2.87, 0.01, 1.5], "Ge9": [-0.17, -2.75, 1.6], "Si203": [1.24, 1.39, -2.73], "Ge16": [-2.81, -0.15, 1.59], "Si24": [-1.3, 1.27, 2.81], "O213": [-2.51, -0.23, -2.79], "O110": [2.78, 2.85, -0.33], "O109": [2.61, -2.72, -0.05], "O108": [-2.77, 2.61, 0.0], "O276": [-0.67, -2.26, -3.02], "O157": [1.21, 0.12, -3.72], "O111": [0.62, -3.92, -1.25], "Si8": [-1.62, 3.76, 0.08], "Si243": [0.68, -3.2, -2.69], "Si154": [-1.38, 3.02, -2.78], "Si131": [-2.18, -1.71, -3.38], "O117": [-4.31, 0.89, -1.19], "Si257": [-3.67, 0.94, -2.67], "O177": [-2.85, 2.31, -2.9], "Si5": [-3.61, -3.71, 0.38], "O115": [-4.06, -4.35, -1.07]}, "top, those over 0.1 Å from the start": {"H292": [0.0, 0.0, 0.0], "O290": [-0.84, -0.87, -0.63], "H291": [-1.27, -0.35, -1.33], "Si3": [1.66, 1.44, 0.15], "O113": [1.76, 0.73, -1.33], "Si6": [-1.85, -1.77, 0.46], "Ge9": [-0.13, -2.76, 1.71], "Ge16": [-2.86, -0.06, 1.7], "O110": [2.58, 2.78, -0.24], "Si5": [-3.53, -3.61, 0.32]}, "end, those over 0.1 Å from the start": {"H292": [0.3, 1.27, 0.19], "O290": [-1.09, -1.27, -0.86], "H291": [-1.42, -0.5, -1.33], "Si3": [1.77, 1.28, -0.01], "O113": [2.07, 0.68, -1.49], "Si6": [-1.93, -1.83, 0.45], "Si11": [-0.24, 2.88, 1.73], "O180": [-0.12, 1.81, -2.34], "Ge9": [-0.2, -2.77, 1.7], "Si203": [1.37, 1.31, -2.8], "Ge16": [-2.87, -0.05, 1.68], "Si24": [-1.42, 1.32, 2.98], "O213": [-2.45, -0.26, -2.93], "O110": [2.31, 2.82, -0.07], "O276": [-0.61, -2.33, -3.25], "O157": [1.23, 0.08, -3.83], "Si154": [-1.23, 2.93, -2.72], "Si131": [-2.13, -1.75, -3.5], "O117": [-4.2, 0.81, -1.21], "O177": [-2.73, 2.27, -2.86]}}, "other_routes_in_r²SCAN": ["Its top lies 0.14 eV over the given one's."], "run_times": ["r²SCAN relaxation in our DFT code (289 atoms): 197 s on 16 vCPUs (AMD EPYC).", "r²SCAN single point with a search for lower states in our DFT code, 5 runs (288 to 291 atoms): 210 to 512 s each on 32 vCPUs (AMD EPYC, Intel Xeon).", "sketches of the reaction's routes from a model of springs, 2 runs: 4 to 7 s each on 2 vCPUs (AMD EPYC).", "searches for saddles and their ends with a learned potential, and not DFT, 2 runs (291 atoms): 54 to 69 s each on one shared H100.", "r²SCAN single point in our DFT code, 11 runs (291 atoms): 94 to 380 s each on 32 vCPUs (AMD EPYC, Intel Xeon).", "r²SCAN relaxation of a reaction's end in our DFT code, 26 runs (288 to 291 atoms): 171 to 851 s each on 32 vCPUs (AMD EPYC, Intel Xeon).", "r²SCAN elastic band in our DFT code, 9 runs (291 atoms): 2,506 to 9,700 s each on 32 vCPUs (AMD EPYC, AMD EPYC 9755, Intel Xeon).", "HSE06 relaxation in our DFT code (289 atoms): 642 s on 32 vCPUs (AMD EPYC).", "HSE06 single point with a search for lower states in our DFT code, 2 runs (288 to 289 atoms): 67 to 87 s each on one H200.", "HSE06 relaxation of a reaction's end in our DFT code (291 atoms): 2,211 s on 32 vCPUs (Intel Xeon).", "HSE06 relaxation of a reaction's end in our DFT code (291 atoms): 49 s on one H100.", "HSE06 elastic band in our DFT code (291 atoms): 520 s on one H100.", "HSE06 single point with a search for lower states in our DFT code, 3 runs (291 atoms): 1,043 to 1,913 s each on 60 vCPUs (AMD EPYC, Intel Xeon).", "HSE06 relaxation of a reaction's end in our DFT code (288 atoms): 43 s on one H200.", "HISS single point with a search for lower states in our DFT code (291 atoms): 2,135 s on 60 vCPUs (Intel Xeon).", "HISS single point with a search for lower states in our DFT code, 3 runs (289 to 291 atoms): 84 to 105 s each on one H100.", "HISS single point with a search for lower states in our DFT code (288 atoms): 80 s on one H200.", "RPBE single point with a search for lower states in our DFT code, 5 runs (288 to 291 atoms): 91 to 450 s each on 32 vCPUs (AMD EPYC, Intel Xeon).", "r²SCAN+rVV10 single point with a search for lower states in our DFT code, 5 runs (288 to 291 atoms): 119 to 764 s each on 32 vCPUs (AMD EPYC, Intel Xeon).", "LC-ωPBE single point with a search for lower states in our DFT code, 2 runs (291 atoms): 4,888 to 4,951 s each on 60 vCPUs (Intel Xeon).", "LC-ωPBE single point with a search for lower states in our DFT code, 2 runs (288 to 289 atoms): 144 to 158 s each on one H200.", "LC-ωPBE single point with a search for lower states in our DFT code (291 atoms): 159 s on one H100.", "r²SCAN displacements of hydrogen in our DFT code, 3 runs (291 atoms): 528 to 604 s each on 32 vCPUs (Intel Xeon).", "search of the reaction's routes with the learned potential PET-MAD (291 atoms): 984 s on 16 vCPUs (AMD EPYC).", "r²SCAN relaxation of a reaction's end in our DFT code (291 atoms): 30 s on one H100."]}